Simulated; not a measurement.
{"formula": "CaCuN", "space_group": "P4_2/mmc", "property": "point defect", "of": {"defect": "N vacancy"}, "method": {"name": "DD-RSH-CAM supercell at one k-point, with the atoms held where r²SCAN left them after a search in PBEsol, and corrected for its size", "program": "VASP 6.6.1, with our DFT code for the band gap and the permittivities, and pydefect 0.10.1 for the correction", "known_error": "Seven anion vacancies' levels were 0.2 eV from measured ones on average."}, "notes": ["Those differ slightly, which adds to the error of any difference between the runs, and can by itself fail a check."], "caution": "Some of these results are doubtful; see the notes after them.", "values": {"host_band_gap_eV": 1.89, "stable_charges": [1, 0], "transition_levels": [{"charges": "+1/0", "above_valence_band_eV": 1.59, "below_conduction_band_eV": 0.31}]}, "structure": {"cell": {"a": 3.667, "c": 6.755}, "sites": [["Ca", "2e", 0, 0, 0.25], ["Cu", "2b", 0.5, 0.5, 0], ["N", "2c", 0, 0.5, 0]], "relaxed_in": "r²SCAN", "starting_structure": "a calculated one from the Alexandria database"}, "ground_state": {"method": "r²SCAN", "program": "our DFT code", "energy_above_hull_meV_per_atom": 0, "magnetic_order": "none"}, "notes_on_the_results": {"notes": ["Charges from +3 to −1 were calculated, in a supercell of 48 atoms whose images lie 10.0 Å apart. There, at one mean-value k-point, away from Γ, VASP relaxed eleven defect structures with PBEsol, and then, with r²SCAN, the best at each charge that the defect held. A relaxation stops, often at its first step in the second functional, once it is predicted to gain under 4 meV more in the first or 8 meV in the second, and that gain is counted. One that runs out of steps may have up to 50 meV left. The size correction (after Kumagai and Oba) uses a static permittivity of 12.2 to 17.6 by axis, from our DFT code's perturbation theory with r²SCAN. That functional gives this crystal a direct gap of only 0.51 eV, so the permittivity is a rough one, from a coarse k-mesh that avoids the points of high symmetry.", "VASP then ran DD-RSH-CAM on three of the defect's structures and on the perfect cell, with the atoms held. Those are the states that were stable in r²SCAN or might become so, and the hybrid hasn't tested any other charge. The valence-band top is the perfect cell's highest level, moved by r²SCAN's step from its k-point to the true top, and the gap of 1.9 eV is DD-RSH-CAM's by our DFT code. DD-RSH-CAM's share of exact exchange falls from 100% at short range to 10% at long range, which is the inverse of the crystal's electronic permittivity, and is half way between at 0.4 Å. In our tests DD-RSH-CAM gives Cu₂O its measured gap, but makes those of CuCl, CuBr and CuI 0.5 to 0.8 eV too wide.", "As the Fermi level rises through the gap, the defect's charge goes from +1 to 0. (+1/0) lies 1.59 eV above the valence-band top and 0.31 eV below the conduction-band bottom. No negative state was found to be stable in the gap (though the crossing (0/−1) lies only 0.10 eV inside the conduction band).", "Counting from the valence-band top, the study from r²SCAN's energies, in HSE06's gap of 1.4 eV, has (+1/0) at 1.20 eV. That puts (+1/0) 0.18 eV below HSE06's conduction-band bottom.", "At a charge of +1, its 2 nearest Cu (at first 1.83 Å away) move about 0.1 Å inwards. At a charge of 0, with one unpaired electron and 46% of the atoms' spin on two Cu, its 2 nearest Cu (at first 1.83 Å away) move about 0.05 Å inwards.", "The remaining notes are on the crystal's structure and ground state.", "In r²SCAN, a gap as narrow as this crystal's is often half the real one, or less."]}, "run_times": {"this_property": ["Our DFT code, r²SCAN DFPT permittivity and Born charges with their ground state (6 atoms, 392 k-points, 1,280-point k-mesh for the density and further k-points of its own for the field's response): 42 s on 4 vCPUs (AMD EPYC 9R45).", "Our DFT code, RPA@r²SCAN dielectric matrix at one q-point with its ground state (6 atoms, 8 k-points, 815 empty bands, 150 eV screening cutoff): 17 s on 4 vCPUs (Intel Xeon).", "Our DFT code, DD-RSH-CAM single point (6 atoms, 216 k-points): 42 s on 16 vCPUs (Intel Xeon).", "Our DFT code, DD-RSH-CAM's screened stand-in single point with band energies (6 atoms, 216 k-points, bands at 2 k-points): 86 s on 16 vCPUs (Intel Xeon).", "Our DFT code, r²SCAN single point (6 atoms, 100 k-points): 5 s on 4 vCPUs (Intel Xeon).", "Our DFT code, HSE06 single point with band energies (6 atoms, 216 k-points, bands at 2 k-points): 54 s on 16 vCPUs (Intel Xeon).", "Our DFT code, r²SCAN single point with band energies (6 atoms, 216 k-points, bands at 4 k-points): 5 s on 4 vCPUs (Intel Xeon).", "Our DFT code, r²SCAN DFPT permittivity and Born charges with their ground state (6 atoms, 108 k-points): 2.1 min on 4 vCPUs (Intel Xeon).", "Our DFT code, r²SCAN DFPT Γ-point phonons with their ground state (6 atoms, 108 k-points): 4.4 min on 4 vCPUs (Intel Xeon).", "pydefect, finite-size charge corrections, 13 runs: 1 to 3 s each on 4 vCPUs, summing to 31 s.", "Its runs, timed or not, include those on the perfect crystal, and the semilocal search for the defect's structures."]}}